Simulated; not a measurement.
{"formula": "AgCuAl2Te4", "space_group": "I-4", "property": "point defect", "of": {"defect": "N on Te's site"}, "method": {"name": "DD-RSH-CAM supercell at one k-point, with the atoms held where r²SCAN+rVV10 left them after a search in PBEsol, and corrected for its size", "program": "VASP 6.6.1, with our DFT code for the band gap and the permittivities, and pydefect 0.10.1 for the correction", "known_error": "Four deep acceptors' levels were 0.4 to 1.2 eV deeper than measured."}, "notes": ["Charges from +1 to −1 were calculated, in a supercell of 48 atoms whose images lie 11.5 Å apart. There, at one mean-value k-point, away from Γ, VASP relaxed eight defect structures with PBEsol, and then, with r²SCAN+rVV10, the best at each charge that the defect held. A relaxation stops, often at its first step in the second functional, once it is predicted to gain under 4 meV more in the first or 8 meV in the second, and that gain is counted. One that runs out of steps may have up to 50 meV left. The size correction (after Kumagai and Oba) uses a static permittivity of 9.7 to 9.9 by axis.", "Only the nearest neighbours are listed, so longer bonds may be left out.", "A shallow level's depth isn't the hybrid's own, since the model takes its mass and permittivity from the study in r²SCAN.", "The remaining notes are on the crystal's structure and ground state.", "r²SCAN+rVV10 puts Cu's and Ag's filled d levels too high, so such a compound's gap is typically 0.6 to 1.1 eV too narrow, and can close.", "With spin–orbit coupling a gap in r²SCAN+rVV10 is usually too narrow, so it needn't be nearer the real one than the gap without."], "caution": "Some of these results are doubtful; see the notes after them.", "structure": {"cell": {"a": 6.16, "c": 12.05}, "sites": [["Ag", "2a", 0, 0, 0], ["Cu", "2c", 0, 0.5, 0.25], ["Al", "2b", 0, 0, 0.5], ["Al", "2d", 0, 0.5, 0.75], ["Te", "8g", 0.2372, 0.2445, 0.3692]], "relaxed_in": "r²SCAN+rVV10", "starting_structure": "a calculated one from the Open Quantum Materials Database"}, "values": {"host_band_gap_eV": 2.55, "stable_charges": [0, -1], "transition_levels": [{"charges": "0/-1", "above_valence_band_eV": 0.08, "below_conduction_band_eV": 2.47, "kind": "shallow acceptor"}]}, "ground_state": {"method": "r²SCAN+rVV10", "program": "our DFT code", "energy_above_hull_meV_per_atom": 7, "magnetic_order": "none"}, "notes_on_the_results": {"notes": ["VASP then ran DD-RSH-CAM on two of the defect's structures and on the perfect cell, with the atoms held. Those are the states that were stable in r²SCAN or might become so, and the hybrid hasn't tested any other charge. The valence-band top is the perfect cell's highest level, moved by r²SCAN's step from its k-point to the true top, and the gap of 2.5 eV is DD-RSH-CAM's by our DFT code. These values leave out spin–orbit coupling, which narrows the ground state's gap by 0.14 eV. DD-RSH-CAM's share of exact exchange falls from 100% at short range to 12% at long range, which is the inverse of the crystal's electronic permittivity, and is half way between at 0.4 Å. In our tests DD-RSH-CAM gives Cu₂O its measured gap, but makes those of CuCl, CuBr and CuI 0.5 to 0.8 eV too wide.", "As the Fermi level rises through the gap, the defect's charge goes from 0 to −1. (0/−1) is shallow: no deeper state of its hole was found, and a hydrogen-like model with a calculated band mass of 0.55 free-electron masses binds it by roughly 0.078 eV. No positive state was found to be stable in the gap.", "Counting from the valence-band top, the study from r²SCAN+rVV10's energies, in HSE06's gap of 2.1 eV, has (0/−1) shallow, about 0.078 eV from the valence-band top by a hydrogen-like model.", "At a charge of −1, it has 2 Al at 1.83 Å, 1 Cu at 1.98 Å and 1 Ag at 2.31 Å, where Te had 1 Cu at 2.58 Å, 2 Al at 2.63 Å and 1 Ag at 2.75 Å, and lies 0.4 Å off the site, and one Cu atom has moved 0.9 Å towards the defect's site.", "In DD-RSH-CAM some of the charge is in a band at a charge of 0, so that state is left out.", "These further numbers aren't settled. A state at a charge of 0 isn't counted, since some of the charge is in a band. If it is counted, then by DD-RSH-CAM's own states, at 0 and −1, (0/−1) lies 0.11 eV above the valence-band top. The energy of so spread a hole depends on the cell. At its one k-point, the perfect crystal's highest filled level lies 0.19 eV below the valence-band top, and the hole gains up to 0.20 eV by exchange with itself."]}, "run_times": {"this_property": ["Our DFT code, r²SCAN DFPT permittivity and Born charges with their ground state (8 atoms, 75 k-points, 6×6×6 k-mesh for the density and further k-points of its own for the field's response): 44 s on 16 vCPUs (AMD EPYC).", "Our DFT code, RPA@r²SCAN dielectric matrix at one q-point with its ground state (8 atoms, 4 k-points, 954 empty bands, 150 eV screening cutoff): 47 s on 16 vCPUs (Intel Xeon).", "Our DFT code, DD-RSH-CAM single point (8 atoms, 4×4×4 k-mesh): 53 s on 16 vCPUs (AMD EPYC).", "Our DFT code, DD-RSH-CAM's screened stand-in single point with band energies (8 atoms, 4×4×4 k-mesh, bands at 2 k-points): 78 s on 16 vCPUs (AMD EPYC).", "Our DFT code, r²SCAN single point, 2 runs (8 atoms): 10 s (36 k-points) and 19 s (200 k-points) on 4 vCPUs (AMD EPYC).", "Our DFT code, r²SCAN single point with band energies, 3 runs (8 atoms): from 14 s (36 k-points, bands at 18 k-points) to 20 s (36 k-points, bands at 62 k-points) on 4 vCPUs (AMD EPYC), summing to 48 s.", "Our DFT code, HSE06 single point with band energies (8 atoms, 4×4×4 k-mesh, bands at 2 k-points): 80 s on 16 vCPUs (AMD EPYC).", "Our DFT code, r²SCAN DFPT Γ-point phonons, permittivity and Born charges with their ground state (8 atoms, 75 k-points, 6×6×6 k-mesh for the density and further k-points of its own for the field's response): 62 s on 16 vCPUs (AMD EPYC).", "pydefect, finite-size charge corrections, 8 runs: 2 s each on 4 vCPUs (AMD EPYC), summing to 16 s.", "Its runs, timed or not, include those on the perfect crystal, and the semilocal search for the defect's structures."]}}